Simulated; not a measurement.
{"formula": "La3InO6", "space_group": "Cmc2_1", "property": "point defect", "of": {"defect": "Mg on In's site"}, "method": {"name": "r²SCAN supercell at one k-point, searched from several starting structures in PBEsol, relaxed in VASP, given its energies by single points in our DFT code, corrected for its size, and set against HSE06's band edges", "program": "VASP 6.6.1 for the supercells' structures, with our DFT code for their energies, our DFT code for the band edges and the permittivity, and pydefect 0.10.1 for the correction", "known_error": "Twenty-four acceptors' levels were 0.26 eV from measured ones on average, and mostly too deep; formation energies were 0.5 eV off for Schottky and Frenkel pairs, nearly all in halides, and a like calculation of neutral oxygen vacancies was 0.8 eV off. All those tests but the oxygen vacancies' had VASP's energies for the supercells, and not our DFT code's. The cells weren't relaxed again in our DFT code, which would usually change the energies only slightly. A capture's relaxation and emission peak are more sensitive to that."}, "notes": ["Charges from +1 to −1 were calculated, in a supercell of 60 atoms whose images lie 9.6 Å apart. There, at one mean-value k-point, away from Γ, VASP relaxed ten defect structures with PBEsol, and then, with r²SCAN, the best at each charge that the defect held. A relaxation stops, often at its first step in the second functional, once it is predicted to gain under 4 meV more in the first or 8 meV in the second, and that gain is counted. One that runs out of steps may have up to 50 meV left. The size correction (after Kumagai and Oba) uses a static permittivity of 17.3 to 18.4 by axis.", "The remaining notes are on the crystal's structure and ground state.", "The gap in r²SCAN is typically 20 to 30% too narrow, by our tests."], "structure": {"cell": {"a": 9.466, "b": 11.902, "c": 5.842}, "sites": [["La", "4a", 0, 0.1034, 0], ["La", "8b", 0.1958, 0.3934, 0.0432], ["In", "4a", 0, 0.314, 0.5678], ["O", "4a", 0, 0.2823, 0.2256], ["O", "4a", 0, 0.4681, 0.734], ["O", "8b", 0.1594, 0.0135, 0.2732], ["O", "8b", 0.1595, 0.2365, 0.7569]], "relaxed_in": "r²SCAN", "starting_structure": "a calculated one from the Alexandria database"}, "values": {"host_band_gap_eV": 4.28, "stable_charges": null, "transition_levels": [{"charges": "+1/0", "above_valence_band_eV": null, "below_conduction_band_eV": null}, {"charges": "0/-1", "above_valence_band_eV": null, "below_conduction_band_eV": null}], "formation_energy_with_fermi_level_at_valence_band_top_eV": {"+1": null, "0": 1.56, "-1": 2.47}, "formation_energy_with_fermi_level_in_mid_gap_eV": 0.33, "growth_for_these_energies": {"favours_the_defect": "most", "chemical_potentials_from_elements_at_0_K_eV": {"Mg": -4.85, "In": -3.13}, "in_equilibrium_with": ["the phases into which the crystal would decompose, in its place", "O₂ gas at 1000 K and 1 bar", "solid La₂O₃ from the Materials Project", "solid LaInO₃ from the Materials Project", "solid MgO from the Materials Project"]}, "unpaired_electrons": {"+1": null, "0": 1, "-1": 0}, "capture_of_a_carrier": {"charge_before": 0, "captures": "electron", "zero_phonon_line_eV": 3.37, "relaxation_energy_eV": null, "mean_phonon_energy_meV": null, "huang_rhys_factor": null, "classical_barrier_to_nonradiative_capture_eV": null, "emission_peak_if_radiative_eV": null, "emission_width_at_300_K_eV": null}}, "ground_state": {"method": "r²SCAN", "program": "our DFT code", "energy_above_hull_meV_per_atom": 29, "magnetic_order": "none"}, "notes_on_the_results": {"notes": ["Aligned by the mean electrostatic potential, HSE06's valence-band top lies 0.68 eV below r²SCAN's, and its conduction-band bottom 0.30 eV above r²SCAN's, whose gap is 3.30 eV with the supercell's settings. Unless it is said below, a deep level stays put while those edges move, so its depth changes by that edge's shift.", "The formation energies and levels are from single points in our DFT code with r²SCAN, at the same k-point, on the structures that VASP relaxed: the perfect cell's and the defect's at charges of +1, 0 and −1. The elements' energies are our DFT code's too, as the chemical potentials are. The structures, the spins, the orbitals that decide which states count and the relaxation that follows a capture are VASP's. So are r²SCAN's own gap and band edges above, and the energy by which the perfect crystal traps a carrier, which therefore compares only roughly with the energies here.", "At a charge of −1, it has 4 O at 2.00 Å, where In had 4 O at 2.03 to 2.09 Å. At a charge of 0, with one unpaired electron and 61% of the atoms' spin on one O, it has 4 O at 1.96 to 2.10 Å, where In had 4 O at 2.03 to 2.09 Å. At a charge of +1, it has 4 O at 1.96 to 2.05 Å, where In had 4 O at 2.03 to 2.09 Å, and lies 0.4 Å off the site, and one O atom has moved 1.4 Å off its site, and two O have formed a bond of 1.53 Å.", "These energies put the crystal 29 meV per atom above its competing phases of other formulas, which is within the functional's error, so it is taken as level with them, which narrows the chemical potentials' range or fixes them.", "At a charge of 0 the defect can capture an electron from the conduction-band bottom, which frees 3.37 eV. The energy that the atoms then give to phonons is too sensitive to the small forces that were left on the initial structure, so it isn't given, and nor is what follows from it. Any error in HSE06's gap passes into these energies. The electron is taken from its band's edge, though by this method it first traps itself in this crystal, by perhaps 0.26 eV, which would lower the zero-phonon line by as much.", "O₂ is taken as no richer than at 1000 K and 1 bar, and all else is at 0 K. With the Fermi level less than 1.80 eV below the conduction-band bottom its energy is below zero, so it would form until it had pushed the Fermi level back.", "By this method, the last hole at a charge of +1 is bound hardly more deeply, if at all, than one that traps itself in the perfect crystal, which gains 0.50 eV with its self-interaction avoided. So it may belong or pass to the host, and that charge may not be stable. This Mg has no valence electron left to give once the defect's charge is −1, so at +1 the further holes are on the host's atoms. Only the nearest neighbours are listed, so longer bonds may be left out. HSE06 often makes so wide a gap too narrow, by a few tenths of an eV or, in the widest, by over 2 eV, so levels may lie further from one edge or both than is given, and one just inside the true gap may be missed. The edges' error also passes into the formation energies of charged states, and of those with a shallow or localised carrier.", "With two or more holes, this defect may have a lower structure than the search found, since two O atoms can then bond, and not every pair was tried. So the values that this is likeliest to change aren't given, and the others are for the structures that were found."]}, "run_times": {"this_property": ["Our DFT code, r²SCAN single point, 5 runs: from 16 s (60 atoms, 1 k-point, charged cell) to 1.7 min (60 atoms, 1 k-point) on 4 vCPUs (Intel Xeon), summing to 3.9 min.", "Our DFT code, HSE06 single point with band energies (20 atoms, 16 k-points, bands at 2 k-points): 47 s on 16 vCPUs (AMD EPYC 9R45).", "Our DFT code, r²SCAN single point with band energies (20 atoms, 54 k-points, bands at 4 k-points): 64 s on 4 vCPUs (AMD EPYC 7R43).", "Our DFT code, r²SCAN DFPT Γ-point phonons, permittivity and Born charges with their ground state (20 atoms, 32 k-points, further k-points of its own for the field's response): 1.7 min on 16 vCPUs (AMD EPYC).", "pydefect, finite-size charge corrections, 11 runs: 2 to 4 s each on 4 vCPUs, summing to 32 s.", "Its runs, timed or not, include those on the perfect crystal, and any on an element, but not those behind its hull of competing phases."]}}